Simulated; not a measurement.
{"formula": "La5Cu2Bi", "space_group": "I4/mcm", "property": "orbital make-up of the electronic states", "method": {"name": "r²SCAN, with Löwdin's projections of the states", "program": "our DFT code", "known_error": "In our tests on 61 crystals, our DFT code and VASP agreed within 0.05 eV on a centre and 1 point on a share nine times in ten, but another choice of orbitals often changes a share by 10 to 60% of itself, and typically moves a centre by 0.1 eV, or by 0.3 for an early metal's d and 0.7 for a metal's p."}, "notes": ["Our DFT code projects the states on free atoms' orbitals, made orthogonal by Löwdin's method, and our own script averages over energy, so counts and shares are approximate.", "A shell's centre is the mean energy of the middle 80% of its filled states, over all its element's atoms, and its marks are the means around their 10% and 90% points. Its count includes its share of the bonds, so a formally empty shell has one too.", "Energies are from the Fermi level, and states are counted down to −12 eV, or −17 for La 5d, Bi 6s and Bi 6p. A shell may have gaps between its marks, so its centre is a mean and needn't be a level. Weight in a distant band can pull a mark far out, and the centre too.", "Densities of states are of both spins, and are converged to about 5%, except beside narrow peaks and in dips. Those at the Fermi level are averaged over about 0.1 eV, so beside a steep edge they take in its tail.", "The rest of the states lies in shells that aren't named, such as most elements' outer s, or in no orbital, as between the atoms. Most metals' empty p shells aren't projected on, so their neighbours' counts and shares take in part of that weight.", "The d shell of La is wide enough to take in part of the neighbours' states, so its weight in the filled states and at the Fermi level can be too high.", "The f shell of La is empty in the free atom, so its count is mixed in from other states, and its weight in the filled states and at the Fermi level depends much on the projection.", "These states are calculated without spin–orbit coupling, which would split Bi 6p."], "caution": "The crystal's structure or ground state is in some doubt; see the notes after the results.", "values": {"filled_shells": {"La 5d": {"electrons_per_atom": 2.3, "centre_eV": -1.45, "lower_mark_eV": -3.5, "upper_mark_eV": -0.2}, "La 4f": {"electrons_per_atom": 0.1, "centre_eV": -1.28, "lower_mark_eV": -3.2, "upper_mark_eV": -0.1}, "Cu 3d": {"electrons_per_atom": 9.7, "centre_eV": -3.1, "lower_mark_eV": -3.3, "upper_mark_eV": -2.8}, "Bi 6s": {"electrons_per_atom": 1.6, "centre_eV": -10.95, "lower_mark_eV": -11.1, "upper_mark_eV": -10.6}, "Bi 6p": {"electrons_per_atom": 3.6, "centre_eV": -2.57, "lower_mark_eV": -3.4, "upper_mark_eV": -1.5}}, "states_at_the_fermi_level_per_eV_per_atom": 0.9, "mean_states_per_eV_per_atom_in_ranges_from_the_fermi_level": {"−1.5 to 0 eV": 0.83, "−0.3 to 0 eV": 1.08, "0 to 0.3 eV": 1.0, "0 to 1.5 eV": 1.32}, "shares_at_the_fermi_level_percent": {"La 5d": 72, "La 4f": 7, "Cu 3d": 3, "Bi 6p": 2, "the rest": 14}, "states_at_the_fermi_level_per_eV_per_atom_of_its_element": {"La 5d": 1.04, "La 4f": 0.11, "Cu 3d": 0.12, "Bi 6s": 0.026, "Bi 6p": 0.16}}, "structure": {"cell": {"a": 8.448, "c": 13.476}, "sites": [["La", "4c", 0, 0, 0], ["La", "16l", 0.1503, 0.6503, 0.1394], ["Cu", "8h", 0.3607, 0.8607, 0], ["Bi", "4a", 0, 0, 0.25]], "relaxed_in": "r²SCAN", "starting_structure": "a calculated one from the Alexandria database"}, "ground_state": {"method": "r²SCAN", "program": "our DFT code", "energy_above_hull_meV_per_atom": 42, "magnetic_order": "ferromagnetic"}, "notes_on_the_results": {"notes": ["Within 1.5 eV of the Fermi level the density of states, per eV and atom and averaged over about 0.1 eV, is highest (2.15) at the upper end of that range. Within 1.5 eV of the Fermi level it is lowest (0.060) at the lower end of that range.", "The remaining notes are on the crystal's structure and ground state.", "DFT often gives a metal weak moments that the real one lacks, so this one's may not be real."]}, "run_times": {"this_property": ["Our DFT code, r²SCAN single point with density of states (16 atoms, 6×6×6 k-mesh, 10×10×10 k-mesh for the density of states, spin-polarised): 2.9 min on 16 vCPUs (AMD EPYC)."]}}